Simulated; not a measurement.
{"formula": "Ga2Si2O7", "space_group": "P2_1/c", "property": "point defect", "of": {"defect": "Ga vacancy"}, "method": {"name": "HSE06 supercell at one k-point, with the atoms held where r²SCAN left them after a search in PBEsol, and corrected for its size", "program": "VASP 6.6.1, with our DFT code for the band gap and the permittivities, and pydefect 0.10.1 for the correction", "known_error": "This sort of defect wasn't checked systematically, but donors' levels deeper than 0.1 eV were 0.3 eV from measured ones on average, and anion vacancies' 0.5 eV; it binds localised holes less deeply than our study in r²SCAN, by up to 2 eV in the widest gaps."}, "notes": ["Charges from +3 to −3 were calculated, in a supercell of 88 atoms whose images lie 9.9 Å apart. There, at one mean-value k-point, away from Γ, VASP relaxed 66 defect structures with PBEsol, and then, with r²SCAN, the best at each charge that the defect held. A relaxation stops, often at its first step in the second functional, once it is predicted to gain under 4 meV more in the first or 8 meV in the second, and that gain is counted. One that runs out of steps may have up to 50 meV left. The size correction (after Kumagai and Oba) uses a static permittivity of 6.6 to 10.4 by axis.", "Only the nearest neighbours are listed, so longer bonds may be left out.", "The remaining notes are on the crystal's structure and ground state.", "The gap in r²SCAN is typically 20 to 30% too narrow, by our tests."], "caution": "Some of these results are doubtful; see the notes after them.", "structure": {"cell": {"a": 4.74, "b": 9.414, "c": 5.525, "beta": 102.31}, "sites": [["Ga", "4e", 0.3486, 0.1823, 0.6462], ["Si", "4e", 0.152, 0.6014, 0.3321], ["O", "2a", 0, 0, 0], ["O", "4e", 0.1029, 0.2091, 0.3102], ["O", "4e", 0.2991, 0.5085, 0.1506], ["O", "4e", 0.4044, 0.7018, 0.502]], "relaxed_in": "r²SCAN", "starting_structure": "a calculated one from the Alexandria database"}, "values": {"host_band_gap_eV": 5.83, "stable_charges": [3, 2, 1, -1, -2, -3], "further_charges_may_be_stable": true, "transition_levels": [{"charges": "+3/+2", "above_valence_band_eV": 0.2, "below_conduction_band_eV": 5.63}, {"charges": "+2/+1", "above_valence_band_eV": 0.75, "below_conduction_band_eV": 5.08}, {"charges": "+1/-1", "above_valence_band_eV": 2.22, "below_conduction_band_eV": 3.6}, {"charges": "-1/-2", "above_valence_band_eV": 2.41, "below_conduction_band_eV": 3.42}, {"charges": "-2/-3", "above_valence_band_eV": 2.56, "below_conduction_band_eV": 3.27}]}, "ground_state": {"method": "r²SCAN", "program": "our DFT code", "energy_above_hull_meV_per_atom": 32, "magnetic_order": "none"}, "notes_on_the_results": {"notes": ["VASP then ran HSE06 on seven of the defect's structures and on the perfect cell, with the atoms held. Those are the states that were stable in r²SCAN or might become so, and the hybrid hasn't tested any other charge. The valence-band top is the perfect cell's highest level, moved by r²SCAN's step from its k-point to the true top, and the gap of 5.8 eV is HSE06's by our DFT code.", "As the Fermi level rises through the gap, the defect's charge goes from +3 to +2, then +1, then −1, then −2, then −3. (+3/+2) lies 0.20 eV above the valence-band top and 5.63 eV below the conduction-band bottom. (+2/+1) lies 0.75 eV above the valence-band top and 5.08 eV below the conduction-band bottom. (+1/−1) lies 2.22 eV above the valence-band top and 3.60 eV below the conduction-band bottom. It takes more than one electron at once, but there the charge 0 lies 0.07 eV higher, so near that a negative U isn't shown. (−1/−2) lies 2.41 eV above the valence-band top and 3.42 eV below the conduction-band bottom. (−2/−3) lies 2.56 eV above the valence-band top and 3.27 eV below the conduction-band bottom.", "Counting from the valence-band top, the study from r²SCAN's energies, in the same gap, has (+3/+2) at 0.20 eV; (+2/+1) at 1.07 eV; (+1/−2) unsettled at 1.98 eV; (−2/−3) at 3.27 eV. That study's energy at a charge of −2 isn't plain r²SCAN's, whose self-interaction tends to spread a carrier. The trapped hole's energy is taken from its orbital, as calculated in the same structure without that carrier.", "At a charge of −3, its 5 nearest O (at first 1.81 to 2.05 Å away) move by 0.1 to 0.5 Å outwards. At a charge of −2, with one unpaired electron and 85% of the atoms' spin on one O, its 5 nearest O (at first 1.81 to 2.05 Å away) move by 0.1 to 0.4 Å outwards. At a charge of −1, its 5 nearest O (at first 1.81 to 2.05 Å away) move by 0.1 to 0.4 Å outwards, and two O have formed a bond of 1.51 Å. At a charge of +1, one O atom nearby moves 2.0 Å, into the empty site, and then has 2 O at 1.44 to 1.53 Å. At a charge of +2, with one unpaired electron and 69% of the atoms' spin on two O, one O atom nearby moves 2.2 Å, into the empty site, and then has 2 O at 1.41 Å.", "At a charge of +2, HSE06 leaves a force of 2.0 eV/Å, net of any in the perfect cell, on an atom, so that state might gain up to some tenths of an eV by relaxing. With self-interaction taken out, the study in r²SCAN traps a hole 3.27 eV from the valence-band top, at a charge of −2. Methods can differ by half an eV or more on such a carrier, even on one structure.", "At a charge of −1 or above, the vacancy's holes can bond the anions around it in many ways. So further starting structures brought those anions together, or moved one towards the empty site. The most promising new structures, if any, were also relaxed in r²SCAN, and count where it finds them clearly lower. A still lower one isn't ruled out. That near the valence-band top, and at so high a charge, (+3/+2) may not lie in the gap at all, given the error of the correction for the cell's size.", "The charge −2 is stable by only 0.07 eV, which is within this method's error, so it may not be stable at all. In the study in r²SCAN, the last hole at a charge of +3 and +2 is bound hardly more deeply, if at all, than one that traps itself in the perfect crystal, which gains 1.10 eV with its self-interaction avoided. So it may belong or pass to the host, and those charges may not be stable. HSE06 often makes so wide a gap too narrow, by a few tenths of an eV or, in the widest, by over 2 eV, so levels may lie further from one edge or both than is given, and one just inside the true gap may be missed.", "The remaining notes are on the crystal's structure and ground state.", "Learned potentials relaxed some other structures of this formula and put them higher, and DFT didn't calculate them, so one may still be lower."]}, "run_times": {"this_property": ["Our DFT code, r²SCAN single point (22 atoms, 40 k-points): 8 s on 4 vCPUs (Intel Xeon 6975P-C).", "Our DFT code, HSE06 single point with band energies (22 atoms, 24 k-points, bands at 3 k-points): 76 s on 16 vCPUs (AMD EPYC).", "Our DFT code, r²SCAN single point with band energies (22 atoms, 90 k-points, bands at 4 k-points): 5 s on 16 vCPUs (AMD EPYC).", "Our DFT code, r²SCAN DFPT Γ-point phonons, permittivity and Born charges with their ground state (22 atoms, 40 k-points, further k-points of its own for the field's response): 28 s on 16 vCPUs (AMD EPYC).", "pydefect, finite-size charge corrections, 85 runs: 2 to 7 s each on 4 vCPUs, summing to 3.8 min.", "Its runs, timed or not, include those on the perfect crystal, and the semilocal search for the defect's structures."]}}